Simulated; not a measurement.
{"formula": "ScAg2In4", "space_group": "P4/mmm", "property": "electric field gradients and quadrupole couplings", "method": {"name": "r²SCAN", "program": "dft", "known_error": "In our tests on 74 crystals, 83 quadrupole couplings of various elements lay typically 10% from the measured ones, and within 25% four times in five, though small ones can be far off."}, "notes": ["The gradients are for atoms at rest. Vzz is the tensor's principal value of largest size. A coupling is the size of eQVzz/h, for the isotope's tabulated quadrupole moment Q (Stone, IAEA, INDC(NDS)-0833, 2021). A site's number counts its element's sites in the structure's order.", "Spin–orbit coupling is left out, which can move the gradients at and beside In. In our tests it moved some heavy elements' by next to nothing, and Bi's in Bi₂Se₃ by over half."], "caution": "Some of these results are doubtful; see the notes after them.", "values": {"sites": {"Sc": {"Vzz_1e21_V_per_m2": null}, "Ag1": {"Vzz_1e21_V_per_m2": -1.25, "asymmetry": 0.0}, "Ag2": {"Vzz_1e21_V_per_m2": 3.61, "asymmetry": 0.0}, "In": {"Vzz_1e21_V_per_m2": 9.98, "asymmetry": 0.44, "Vzz_axis": "at right angles to c", "isotope": "115In", "quadrupole_coupling_size_MHz": 186, "highest_NQR_line_MHz": 30.6}}}, "structure": {"cell": {"a": 4.662, "c": 7.107}, "sites": [["Sc", "1a", 0, 0, 0], ["Ag", "1b", 0, 0, 0.5], ["Ag", "1c", 0.5, 0.5, 0], ["In", "4i", 0, 0.5, 0.271]], "relaxed_in": "r²SCAN", "starting_structure": "a calculated one from the Alexandria database"}, "ground_state": {"method": "r²SCAN", "program": "dft", "energy_above_hull_meV_per_atom": 21, "magnetic_order": "none"}, "notes_on_the_results": {"notes": ["In 10²¹ V/m², Vzz comes out as +0.11 (asymmetry 0.00) at Sc. That isn't given as a value, since it changes much with the k-points.", "By Löwdin's projections, In's p orbital along the axis of Vzz holds 0.64 electrons, and the two across it 0.80 each on average. These counts move charge from anions to cations, so they compare only between sites with like neighbours, and to about 0.03 electron. In our tests an imbalance of under 0.2 electron followed the gradient poorly.", "At Ag1 and Ag2, a coarser mesh of k-points may change the gradient by up to a quarter, or by 0.04 × 10²¹ V/m² where it is small."]}, "run_times": {"this_property": ["r²SCAN single point with electric field gradients (7 atoms, 2,592 k-points): 9 s on 16 vCPUs (AMD EPYC).", "r²SCAN single point with electric field gradients (7 atoms, 1,210 k-points): 19 s on 4 vCPUs (AMD EPYC).", "r²SCAN single point (7 atoms, 576 k-points): 20 s on 4 vCPUs (AMD EPYC).", "Together these used 5.0 vCPU-minutes."]}}